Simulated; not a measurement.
{"material": "amorphous Al₅₁Mg₂₉Y₂₀ oxynitride with 11% N", "nominal_atomic_percent": {"Al": 22.33, "Mg": 12.7, "N": 6.18, "O": 50.04, "Y": 8.76}, "how_its_cells_were_made": "The learned potential PET-MAD-S 1.6 cooled 6 melts of about 98 atoms (starting temperature 3300 to 4200 K) at 74 to 92 K/ps, with its pressure corrected to DFT's, to 45% of their starting temperature, and then to 300 K in a few ps. VASP, in r²SCAN+rVV10 without spin, then relaxed each glass's atoms and volume at 0 K. Springs kept the hot anions from pairing. So fast a quench leaves more disorder than a real glass has, and the composition may really crystallise or unmix.", "cell": "Number 1 of 6. One cell's values scatter about the glass's.", "atoms_in_the_cell": {"Al": 23, "Mg": 13, "N": 6, "O": 52, "Y": 9}, "structure": {"method": "A learned potential's quench, last relaxed in r²SCAN+rVV10 by our DFT code.", "cubic_cell_side_angstrom": 10.845, "positions_angstrom": {"Al": [[9.86, 1.54, 2.02], [3.33, 7.32, 3.49], [4.8, 4.73, 3.54], [4.12, 10.57, 10.07], [8.7, 8.87, 5.54], [2.73, 0.49, 4.88], [9.7, 0.25, 8.23], [10.37, 4.7, 5.44], [6.68, 6.25, 5.72], [0.13, 4.18, 9.61], [9.62, 4.68, 2.65], [1.03, 6.78, 10.73], [3.56, 7.74, 9.16], [5.28, 3.77, 0.28], [8.1, 10.32, 3.07], [9.07, 6.84, 7.46], [3.39, 10.58, 7.17], [2.27, 4.09, 0.85], [6.83, 5.68, 2.39], [0.75, 6.29, 7.89], [7.77, 8.56, 1.12], [1.25, 3.06, 3.6], [4.61, 8.38, 6.41]], "Mg": [[2.64, 9.09, 1.31], [2.73, 5.3, 5.72], [4.99, 2.99, 6.32], [6.61, 1.21, 1.76], [5.07, 7.23, 0.57], [7.98, 2.57, 10.29], [10.22, 9.63, 0.3], [7.32, 10.51, 10.37], [6.11, 5.66, 8.41], [3.21, 4.98, 8.92], [1.29, 8.32, 5.38], [3.65, 1.52, 2.01], [1.09, 8.96, 8.25]], "N": [[1.86, 10.19, 6.1], [7.04, 6.91, 1.13], [6.67, 4.12, 9.97], [6.76, 10.04, 1.58], [8.88, 10.27, 6.77], [1.92, 7.09, 9.14]], "O": [[3.38, 5.62, 3.93], [9.39, 0.69, 3.51], [2.97, 0.36, 8.8], [9.17, 9.07, 2.15], [0.08, 10.33, 9.3], [7.91, 4.31, 2.76], [4.14, 8.19, 4.77], [10.29, 8.87, 4.76], [6.8, 4.74, 6.59], [1.6, 6.64, 6.34], [10.16, 5.65, 4.02], [10.55, 3.13, 2.68], [3.6, 4.15, 7.08], [5.28, 4.87, 1.83], [5.19, 2.19, 1.07], [9.38, 3.6, 9.46], [5.69, 10.78, 9.35], [10.49, 7.79, 7.68], [3.55, 1.42, 6.26], [0.07, 0.53, 1.07], [1.29, 4.39, 8.28], [1.76, 8.03, 3.46], [2.49, 3.14, 2.36], [6.77, 0.81, 3.64], [9.83, 5.88, 1.43], [10.61, 5.9, 9.77], [7.46, 9.24, 4.35], [10.77, 1.53, 7.48], [3.92, 8.84, 10.48], [1.19, 4.02, 5.16], [8.19, 7.22, 5.96], [0.81, 8.32, 0.77], [1.01, 3.2, 10.76], [4.17, 8.05, 2.14], [7.89, 6.45, 8.61], [3.6, 3.93, 10.55], [8.27, 0.97, 9.06], [6.79, 2.11, 6.56], [1.86, 5.75, 1.02], [4.64, 6.41, 9.5], [3.53, 8.78, 7.74], [1.38, 1.57, 4.5], [9.27, 3.31, 5.47], [8.51, 9.01, 10.42], [3.66, 0.2, 3.45], [10.0, 5.33, 7.05], [6.16, 5.95, 4.04], [8.36, 1.79, 1.15], [5.55, 7.01, 6.81], [5.21, 3.31, 4.4], [5.06, 10.1, 6.34], [3.04, 0.23, 0.61]], "Y": [[1.33, 1.06, 10.29], [7.37, 2.69, 4.42], [1.78, 2.64, 6.9], [5.38, 9.67, 3.52], [6.79, 0.16, 7.37], [8.34, 3.5, 7.49], [10.58, 0.24, 5.39], [10.62, 7.56, 2.79], [8.39, 5.7, 10.51]]}}, "density": {"method": "The volume that VASP's r²SCAN+rVV10 gave after the learned potential's quench.", "known_error": "It was 4% from the measured density (root mean square) in 45 oxide glasses and dense films.", "g_per_cm3": 3.45}, "thermal_conductivity": {"method": "Calculated by the harmonic theory of Allen and Feldman, in r²SCAN+rVV10 without spin, by our plane-wave PAW DFT code. That relaxed the cell's atoms again at its volume, to 0.003 eV/Å, and found its force constants by perturbation theory, at 500 eV and Γ. They were interpolated to 4×4×4 wavevectors, with the long-ranged forces of the Born charges. A mode's diffusivity sums its couplings to the others by the heat flux, and we gave that sum's delta function a Gaussian's standard deviation of 1.3 meV, which is four spacings of the lower half of the modes. The modes have Bose–Einstein statistics, and the structure is frozen at every temperature. Anharmonicity, the long free paths of sound waves, any electrons' heat and a film's interfaces are left out.", "known_error": "It usually reads low, and it failed its check on films. For about 55 bulk oxide glasses at room temperature, it gave a median 0.8 of the measured value, and 0.65 to 1.1 for eight in ten. About a quarter of those were measured as diffusivities, which we multiplied by our own heat capacities. For 19 oxide and nitride films the median was 0.8 too, but that range was 0.5 to 1.6, and it predicted the changes between one laboratory's films no better than assuming none. In–Zn and In–Ga–Zn oxides read 0.45 to 0.75, and no oxide of Hf or Zr could be checked. Other temperatures are nearly unchecked, and the cold values can be much lower still, as Si₃N₄'s was at 100 K.", "at_300_k_w_per_m_k": 1.12, "along_x_y_and_z_at_300_k_w_per_m_k": [1.16, 1.02, 1.16], "by_temperature_w_per_m_k": {"100 K": 0.503, "150 K": 0.741, "200 K": 0.911, "250 K": 1.03, "300 K": 1.12, "400 K": 1.22, "500 K": 1.28, "600 K": 1.32}}, "dielectric_response": {"method": "Perturbation theory in r²SCAN+rVV10 by our DFT code, on a shifted 2×2×2 mesh, with the ions' part from the harmonic modes at Γ. One soft mode can dominate that part in a cell.", "known_error": "These weren't themselves checked against measurements. In 356 oxide cells both constants were a median 2% above those of a method in VASP, whose static constant erred by about 25% against measured oxides. That one was 1.6 to 1.8 times too high for five of nine films with much La or Zr, and only 0.4 to 0.6 of the four highest measured constants, those of Nb₂O₅, SrTa₂O₆, LaLuO₃ and a bismuth borate.", "electronic_dielectric_constant": 3.2, "static_dielectric_constant": 11.4, "mean_born_charges_e": {"Al": 2.6, "Mg": 1.95, "N": -2.28, "O": -1.98, "Y": 3.51}}, "run_times": ["r²SCAN+rVV10 relaxation, perturbation theory with a field and Allen–Feldman sums in our DFT code (103 atoms): 449 s on 16 vCPUs (AMD EPYC)."]}